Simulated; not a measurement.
{"material": "amorphous SiO₂/largely crystalline HfO₂ with an oxide layer of 50% Ba and 50% Sr", "family": "dipole layers between amorphous silica and largely crystalline hafnia", "design": {"dopant": "Ba", "codopant": "Sr", "share": 50}, "added_cations_1e14_per_cm2": {"Ba": 3.63, "Sr": 3.63}, "method": "Learned potentials made this structure. NEP89 quenched the two films, and PET-MAD relaxed them, and then, with every mass set to 25 u, melted the middle of the stack at 5000 K, held it at 3200 K for 4.5 ps, cooled it to 1400 K in 9 ps and then to 100 K, and relaxed it. r²SCAN at 500 eV (PAW, Γ point, dipole correction) then relaxed it for up to 12 steps, towards 0.12 eV/Å. Atoms tagged 0 stayed where the potentials put them, and those tagged 2 moved as one body. The undoped stacks' and crystalline oxides' values were calculated beforehand in the DFT code, with the same PAW files. A threshold shift is the vacuum step of a blank, which is the same stack with a layer of HfO₂, less this stack's.", "check_against_measurements": "This method missed its check: for six elements, differences between mean shifts were 0.32 V off, where 0.25 was allowed and predicting no change gives 0.44. That supports a large change's direction, and not its size. The other quantities are unchecked. No measured shift was compared for Ba. Measured with Sr alone, in other stacks: the most negative of five caps of unknown dose (Kirsch et al., Applied Physics Letters, 2008), whose shifts were 0.25 to 0.6 V in size (Sivasubramani et al., VLSI Symposium 2007).", "limits": "There is no silicon channel, gate metal or fixed charge, and the layer was put at the interface by hand. The potentials have no explicit long-range electrostatics. PET-MAD's energies favour large dipoles more than r²SCAN's do, so it probably exaggerates differences between layers. The slab's free faces can set its gap. The melt's height is fixed by an assumed volume for each oxide, which the added thickness mostly repeats.", "note": "This is one small glass. Its step scatters from glass to glass by 0.6 to 1.2 V, depending on the layer, so only the mean of many is a prediction. A state's shares are as the DFT code divides it among the atoms, and another division would give other shares.", "zero_of_the_shifts": "The blank only adds HfO₂ to HfO₂, which should shift nothing, yet its vacuum step lies 0.26 ± 0.05 V from that of the stack with no layer, for an unknown cause. So the zero of these shifts is unsure by about that much, and those from the blank were mostly more negative than the measured ones.", "threshold_shift_of_all_cells_V": {"mean": -1.174, "standard_error": 0.09, "cells": 127, "mean_from_the_stack_with_no_layer": -0.912}, "r2SCAN": {"vacuum_step_hafnia_less_silica_eV": -0.697, "slab_gap_eV": 4.053, "highest_filled_state_shares": {"O": 0.91, "Si": 0.0, "Hf": 0.01, "Sr": 0.04, "Ba": 0.04}, "lowest_empty_state_shares": {"O": 0.65, "Si": 0.21, "Hf": 0.08, "Sr": 0.02, "Ba": 0.04}, "threshold_shift_V": -1.306, "largest_force_left_eV_per_angstrom": 0.095, "dopants": {"Ba": {"effective_coordination_number": 5.47, "oxygen_bond_angstrom": 2.748, "share_of_its_oxygens_on_Si": 0.35, "share_of_its_oxygens_on_Hf": 0.65}, "Sr": {"effective_coordination_number": 4.67, "oxygen_bond_angstrom": 2.45, "share_of_its_oxygens_on_Si": 0.59, "share_of_its_oxygens_on_Hf": 0.41}}, "Si_O_Si_bridges": 43, "oxygens_on_one_Si": 10, "O_O_bonds": 0}, "structure_from_the_learned_potentials": {"cell_angstrom": [10.5, 10.5, 30.0], "elements": "O O Si O Si Si Si O O O O Si O O O O O O O Si O Si O Si O Si Si O O Si O Si O O O O O Si O O Si O Si Si O O Si O O O O Si Si O O O Si O Si O O O O O O O O Si O Si Si O Hf O O Hf O Hf O O Hf O Hf O O O O O Hf Hf O O Hf O O O O Hf O O Hf O O O O O O O Hf Hf O O O O Hf O Hf O Hf Hf O O Hf Hf Hf O O Hf O O Hf O Hf O O O O Hf O Hf O O O O Sr O Sr O O O O Ba O O Sr Ba Ba Ba O Sr", "tags": "0111000110110110100101010110110110111100010001011111101100011000100111012211111112222121122112112121121111221221212222211222112122222111221121211111111111111111", "positions_angstrom": [[1.367, 3.552, 9.159], [10.488, 3.049, 11.438], [6.982, 4.727, 9.635], [4.326, 6.307, 12.476], [2.68, 0.043, 7.364], [1.785, 3.06, 7.662], [7.221, 2.867, 6.048], [2.444, 8.134, 13.138], [0.956, 10.022, 11.97], [1.906, 1.447, 7.596], [6.74, 0.628, 11.483], [3.134, 7.261, 11.947], [5.672, 4.278, 8.751], [6.651, 9.481, 19.035], [6.242, 4.83, 13.498], [3.459, 10.0, 8.71], [2.444, 2.27, 11.368], [0.466, 3.497, 6.737], [2.461, 7.602, 8.689], [0.945, 8.822, 13.102], [6.526, 1.433, 5.646], [0.556, 6.082, 12.213], [8.234, 2.994, 7.4], [7.481, 9.872, 10.726], [9.153, 5.465, 6.67], [5.252, 5.032, 12.201], [6.044, 0.803, 12.932], [6.089, 9.77, 6.88], [9.066, 10.23, 11.006], [6.636, 10.147, 17.482], [8.081, 5.749, 8.988], [0.109, 10.277, 10.597], [0.555, 1.168, 9.932], [5.876, 3.805, 6.26], [6.977, 8.52, 11.323], [1.934, 6.304, 11.362], [6.272, 5.409, 10.964], [1.174, 2.548, 10.436], [10.291, 7.312, 7.983], [7.688, 7.738, 7.458], [4.943, 3.433, 7.571], [7.757, 3.912, 15.404], [8.811, 6.591, 7.791], [9.366, 3.856, 6.517], [3.839, 0.305, 6.216], [3.724, 8.278, 10.838], [5.399, 0.698, 6.612], [2.843, 2.674, 13.983], [8.569, 3.822, 12.918], [4.463, 3.672, 11.973], [0.675, 5.25, 13.528], [9.181, 3.976, 11.425], [7.284, 3.605, 13.925], [5.242, 8.067, 8.67], [8.022, 3.647, 10.336], [4.481, 1.119, 12.66], [3.756, 8.474, 9.242], [8.5, 3.417, 5.128], [6.584, 8.789, 8.048], [0.492, 9.418, 14.484], [9.799, 5.49, 11.263], [1.533, 9.385, 7.067], [3.312, 3.668, 7.361], [7.314, 9.8, 9.096], [5.214, 0.371, 17.404], [0.505, 9.265, 9.46], [5.182, 1.82, 7.803], [6.356, 8.662, 14.816], [6.694, 2.13, 13.662], [3.545, 2.451, 12.581], [1.046, 8.33, 8.246], [10.462, 7.619, 12.508], [8.373, 9.778, 23.338], [4.875, 0.714, 24.865], [9.901, 9.43, 19.225], [1.35, 0.143, 19.187], [4.943, 9.569, 21.144], [4.878, 5.528, 19.383], [8.28, 9.544, 21.211], [0.325, 2.878, 16.04], [10.178, 2.888, 20.744], [10.121, 5.646, 23.056], [1.369, 4.527, 23.342], [3.123, 0.39, 23.053], [3.122, 5.638, 23.047], [10.041, 4.131, 19.11], [10.123, 0.395, 23.045], [4.775, 1.802, 20.956], [1.369, 5.342, 19.12], [6.623, 7.114, 24.438], [1.371, 0.712, 24.866], [1.358, 1.695, 20.921], [4.765, 0.439, 19.468], [1.368, 3.154, 24.816], [8.707, 5.988, 17.463], [8.436, 1.804, 21.077], [4.868, 3.156, 24.82], [8.392, 5.612, 19.391], [3.121, 3.112, 22.86], [3.287, 9.444, 19.18], [6.624, 2.981, 20.755], [8.37, 5.966, 24.872], [4.909, 7.016, 20.921], [1.348, 4.295, 21.161], [6.591, 6.763, 19.096], [3.111, 4.124, 19.16], [10.122, 8.369, 22.859], [6.622, 8.367, 22.855], [6.588, 8.107, 20.656], [10.123, 7.116, 24.444], [4.872, 5.964, 24.861], [4.557, 5.726, 17.467], [10.123, 3.119, 22.858], [8.378, 4.307, 21.191], [3.123, 7.111, 24.435], [3.122, 8.363, 22.851], [10.124, 1.862, 24.44], [6.624, 0.395, 23.048], [6.623, 1.86, 24.443], [3.031, 2.855, 20.728], [1.369, 9.216, 21.05], [8.374, 0.712, 24.866], [1.372, 9.777, 23.337], [3.123, 1.861, 24.444], [9.976, 8.218, 20.784], [3.04, 1.475, 19.024], [8.372, 8.408, 24.811], [3.271, 8.236, 20.754], [4.872, 8.406, 24.809], [8.374, 3.154, 24.813], [4.872, 4.523, 23.341], [6.623, 5.642, 23.05], [8.373, 4.529, 23.343], [5.006, 7.859, 15.019], [1.49, 5.629, 17.201], [10.451, 6.669, 19.687], [1.374, 8.406, 24.81], [4.874, 9.777, 23.337], [4.904, 4.284, 21.168], [8.4, 0.393, 19.652], [1.374, 5.965, 24.867], [10.09, 1.454, 19.133], [6.617, 3.116, 22.862], [2.811, 6.719, 19.568], [7.983, 6.899, 12.378], [1.299, 10.066, 17.384], [6.556, 6.057, 16.299], [7.628, 7.718, 14.488], [6.824, 8.983, 16.4], [6.708, 4.252, 19.146], [6.649, 1.492, 19.358], [9.666, 8.774, 16.64], [8.294, 7.041, 20.916], [6.273, 10.065, 13.956], [8.843, 2.733, 17.323], [3.153, 7.915, 16.775], [0.46, 1.679, 13.967], [2.837, 3.12, 16.654], [8.081, 0.399, 17.468], [10.229, 5.125, 15.673]]}, "structure_after_r2SCAN": {"cell_angstrom": [10.5, 10.5, 30.0], "elements": "O O Si O Si Si Si O O O O Si O O O O O O O Si O Si O Si O Si Si O O Si O Si O O O O O Si O O Si O Si Si O O Si O O O O Si Si O O O Si O Si O O O O O O O O Si O Si Si O Hf O O Hf O Hf O O Hf O Hf O O O O O Hf Hf O O Hf O O O O Hf O O Hf O O O O O O O Hf Hf O O O O Hf O Hf O Hf Hf O O Hf Hf Hf O O Hf O O Hf O Hf O O O O Hf O Hf O O O O Sr O Sr O O O O Ba O O Sr Ba Ba Ba O Sr", "tags": "0111000110110110100101010110110110111100010001011111101100011000100111012211111112222121122112112121121111221221212222211222112122222111221121211111111111111111", "positions_angstrom": [[1.367, 3.552, 9.159], [10.349, 3.157, 11.385], [6.91, 4.836, 9.665], [4.192, 6.452, 12.49], [2.68, 0.043, 7.364], [1.785, 3.06, 7.662], [7.221, 2.867, 6.048], [2.433, 8.296, 13.188], [0.856, 10.048, 12.035], [1.906, 1.447, 7.596], [6.784, 0.872, 11.338], [3.058, 7.452, 11.952], [5.672, 4.278, 8.751], [6.529, 10.319, 18.894], [6.183, 5.128, 13.348], [3.459, 10.0, 8.71], [2.326, 2.428, 11.464], [0.466, 3.497, 6.737], [2.461, 7.602, 8.689], [0.914, 8.928, 13.224], [6.526, 1.433, 5.646], [0.539, 6.205, 12.231], [8.234, 2.994, 7.4], [7.426, 9.991, 10.718], [9.153, 5.465, 6.67], [5.154, 5.245, 12.089], [6.06, 1.12, 12.771], [6.089, 9.77, 6.88], [9.035, 10.172, 10.983], [6.516, 10.924, 17.319], [8.081, 5.749, 8.988], [0.084, 10.28, 10.615], [0.538, 1.192, 9.999], [5.876, 3.805, 6.26], [6.796, 8.732, 11.403], [1.816, 6.605, 11.301], [6.118, 5.68, 10.833], [1.084, 2.613, 10.483], [10.291, 7.312, 7.983], [7.688, 7.738, 7.458], [4.943, 3.433, 7.571], [7.474, 4.319, 15.383], [8.811, 6.591, 7.791], [9.366, 3.856, 6.517], [3.839, 0.305, 6.216], [3.711, 8.412, 10.84], [5.399, 0.698, 6.612], [2.988, 2.943, 14.024], [8.584, 4.181, 13.03], [4.395, 3.875, 11.84], [0.833, 5.264, 13.439], [9.129, 4.17, 11.5], [7.197, 3.932, 13.881], [5.242, 8.067, 8.67], [7.877, 3.818, 10.518], [4.484, 1.353, 12.517], [3.756, 8.474, 9.242], [8.5, 3.417, 5.128], [6.584, 8.789, 8.048], [0.602, 9.49, 14.663], [9.757, 5.679, 11.287], [1.533, 9.385, 7.067], [3.312, 3.668, 7.361], [7.314, 9.8, 9.096], [5.056, 1.078, 17.226], [0.505, 9.265, 9.46], [5.182, 1.82, 7.803], [6.389, 9.135, 14.792], [6.651, 2.478, 13.483], [3.523, 2.67, 12.56], [1.046, 8.33, 8.246], [10.411, 7.669, 12.781], [8.141, 10.714, 23.202], [4.643, 1.65, 24.729], [9.737, 10.355, 19.092], [1.136, 1.105, 18.969], [4.706, 10.498, 20.957], [4.594, 6.448, 19.304], [8.078, 10.458, 21.074], [0.324, 3.753, 16.099], [9.971, 3.785, 20.639], [9.888, 6.582, 22.92], [1.136, 5.463, 23.206], [2.891, 1.326, 22.917], [2.889, 6.573, 22.911], [9.853, 5.041, 19.042], [9.891, 1.331, 22.909], [4.544, 2.71, 20.784], [1.112, 6.271, 18.96], [6.391, 8.049, 24.302], [1.139, 1.648, 24.73], [1.166, 2.592, 20.764], [4.536, 1.336, 19.273], [1.136, 4.09, 24.68], [8.503, 6.629, 17.335], [8.192, 2.722, 20.924], [4.636, 4.092, 24.684], [8.14, 6.468, 19.31], [2.888, 4.048, 22.724], [3.004, 10.362, 18.992], [6.382, 3.852, 20.61], [8.138, 6.902, 24.736], [4.668, 7.955, 20.799], [1.121, 5.216, 21.042], [6.353, 7.624, 18.988], [2.835, 5.051, 19.035], [9.889, 9.305, 22.723], [6.39, 9.303, 22.719], [6.37, 9.004, 20.534], [9.89, 8.052, 24.308], [4.64, 6.9, 24.725], [4.298, 6.486, 17.352], [9.891, 4.055, 22.722], [8.138, 5.225, 21.055], [2.891, 8.047, 24.299], [2.89, 9.299, 22.715], [9.892, 2.798, 24.304], [6.392, 1.33, 22.912], [6.391, 2.796, 24.307], [2.807, 3.774, 20.596], [1.147, 10.126, 20.942], [8.141, 1.648, 24.73], [1.14, 10.713, 23.201], [2.89, 2.796, 24.308], [9.764, 9.146, 20.657], [2.851, 2.411, 18.828], [8.14, 9.344, 24.676], [3.027, 9.184, 20.608], [4.639, 9.341, 24.673], [8.142, 4.09, 24.678], [4.64, 5.458, 23.205], [6.391, 6.578, 22.914], [8.14, 5.465, 23.208], [5.023, 8.357, 14.988], [1.216, 6.675, 17.049], [10.206, 7.636, 19.473], [1.142, 9.342, 24.674], [4.641, 10.712, 23.201], [4.656, 5.205, 21.022], [8.185, 1.288, 19.506], [1.142, 6.901, 24.731], [9.879, 2.362, 19.042], [6.385, 4.051, 22.727], [2.584, 7.626, 19.451], [7.881, 7.14, 12.444], [1.007, 11.186, 17.114], [6.365, 6.513, 16.242], [7.636, 8.121, 14.552], [6.798, 9.704, 16.306], [6.466, 5.117, 19.012], [6.412, 2.357, 19.209], [9.512, 9.205, 16.768], [8.084, 7.956, 20.776], [6.365, 10.439, 13.816], [8.768, 3.615, 17.269], [3.006, 8.727, 16.54], [0.696, 1.88, 14.584], [2.855, 4.195, 16.521], [7.913, 1.253, 17.322], [10.141, 5.873, 15.431]]}, "run_times": ["melt and quench of 2 cells with the learned potential PET-MAD, 64 runs (160 atoms): 2,020 to 5,320 s each on 4 vCPUs (AMD EPYC, Intel Xeon).", "r²SCAN relaxation, 127 runs (160 atoms): 115 to 1,219 s each on 16 vCPUs (AMD EPYC, Intel Xeon).", "HSE06 single point, 4 runs (160 atoms): 393 to 486 s each on 16 vCPUs (AMD EPYC)."]}